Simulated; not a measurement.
{"formula": "Cu4CdZnSn2S8", "space_group": "P-42m", "property": "point defect", "of": {"defect": "Cu vacancy"}, "method": {"name": "HSE06 supercell at one k-point, with the atoms held where r²SCAN left them after a search in PBEsol, and corrected for its size", "program": "VASP 6.6.1, with our DFT code for the band gap and the permittivities, and pydefect 0.10.1 for the correction"}, "notes": ["A shallow level's depth isn't the hybrid's own, since the model takes its mass and permittivity from the study in r²SCAN.", "The remaining notes are on the crystal's structure and ground state.", "r²SCAN puts Cu's and Ag's filled d levels too high, so such a compound's gap is typically 0.6 to 1.1 eV too narrow, and can close."], "caution": "Some of these results are doubtful; see the notes after them.", "values": {"host_band_gap_eV": 1.14, "stable_charges": [0, -1], "transition_levels": [{"charges": "0/-1", "above_valence_band_eV": 0.06, "below_conduction_band_eV": 1.07, "kind": "shallow acceptor"}]}, "structure": {"cell": {"a": 5.488, "c": 10.894}, "sites": [["Cu", "4m", 0, 0.5, 0.256], ["Cd", "1a", 0, 0, 0], ["Zn", "1b", 0.5, 0.5, 0.5], ["Sn", "1c", 0, 0, 0.5], ["Sn", "1d", 0.5, 0.5, 0], ["S", "4n", 0.2569, 0.2569, 0.142], ["S", "4n", 0.2558, 0.2558, 0.6303]], "relaxed_in": "r²SCAN", "starting_structure": "a calculated one from the Materials Project"}, "ground_state": {"method": "r²SCAN", "program": "our DFT code", "energy_above_hull_meV_per_atom": 10, "magnetic_order": "none"}, "notes_on_the_results": {"notes": ["Charges from +1 to −1 were calculated, in a supercell of 64 atoms whose images lie 11.0 Å apart. There, at one mean-value k-point, away from Γ, VASP relaxed six defect structures with PBEsol, and then, with r²SCAN, the best at each charge that the defect held. A relaxation stops, often at its first step in the second functional, once it is predicted to gain under 4 meV more in the first or 8 meV in the second, and that gain is counted. One that runs out of steps may have up to 50 meV left. The size correction (after Kumagai and Oba) uses a static permittivity of 11.0 to 11.5 by axis, from our DFT code's perturbation theory with r²SCAN. That functional gives this crystal a direct gap of only 0.31 eV, so the permittivity is a rough one, from a coarse k-mesh that avoids the points of high symmetry.", "VASP then ran HSE06 on two of the defect's structures and on the perfect cell, with the atoms held. Those are the states that were stable in r²SCAN or might become so, and the hybrid hasn't tested any other charge. The valence-band top is the perfect cell's highest level, moved by r²SCAN's step from its k-point to the true top, and the gap of 1.1 eV is HSE06's by our DFT code. These values leave out spin–orbit coupling, which narrows the ground state's gap by 0.02 eV.", "As the Fermi level rises through the gap, the defect's charge goes from 0 to −1. (0/−1) is shallow: no deeper state of its hole was found, and a hydrogen-like model with a calculated band mass of 0.61 free-electron masses binds it by roughly 0.064 eV. No positive state was found to be stable in the gap.", "Counting from the valence-band top, the study from r²SCAN's energies, in the same gap, has (0/−1) shallow, about 0.064 eV from the valence-band top by a hydrogen-like model.", "At a charge of −1, its 4 nearest S (at first 2.30 Å away) move about 0.05 Å inwards.", "In HSE06 some of the charge is in a band at a charge of 0, so that state is left out.", "These further numbers aren't settled. A state at a charge of 0 isn't counted, since some of the charge is in a band. If it is counted, then by HSE06's own states, at 0 and −1, (0/−1) lies 0.10 eV above the valence-band top. The energy of so spread a hole depends on the cell. At its one k-point, the perfect crystal's highest filled level lies 0.11 eV below the valence-band top, and the hole gains up to 0.10 eV by exchange with itself."], "on_the_method": {"known_error": "This sort of defect wasn't checked systematically, but donors' levels deeper than 0.1 eV were 0.3 eV from measured ones on average, and anion vacancies' 0.5 eV."}}, "run_times": {"this_property": ["Our DFT code, r²SCAN single point (16 atoms, 36 k-points): 11 s on 4 vCPUs (Intel Xeon).", "Our DFT code, HSE06 single point with band energies (16 atoms, 75 k-points, bands at 4 k-points): 4.2 min on 16 vCPUs (Intel Xeon).", "Our DFT code, r²SCAN single point with band energies (16 atoms, 64 k-points, bands at 4 k-points): 12 s on 4 vCPUs (Intel Xeon).", "Our DFT code, r²SCAN DFPT permittivity and Born charges with their ground state (16 atoms, 32 k-points): 3.0 min on 16 vCPUs (Intel Xeon).", "Our DFT code, r²SCAN DFPT Γ-point phonons with their ground state (16 atoms, 32 k-points): 17 min on 16 vCPUs (Intel Xeon).", "pydefect, finite-size charge corrections, 6 runs: 2 to 3 s each on 4 vCPUs (AMD EPYC), summing to 17 s.", "Its runs, timed or not, include those on the perfect crystal, and the semilocal search for the defect's structures."]}}